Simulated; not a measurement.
{"formula": "CrPd5Ag2", "space_group": "I4/mmm", "property": "plasma frequency and Fermi velocity", "method": {"name": "r²SCAN", "program": "The DFT code and BoltzTraP2 26.3.1", "known_error": "In our tests on 28 metals, its plasma frequencies missed the measured ones by 13% in the median and were mostly too high, most of all in the magnets Fe and FeSn, at 1.7 and 2.6 times the measured."}, "notes": ["BoltzTraP2 interpolated the bands from 2508 irreducible k-points. The sums over the Fermi surface are at 300 K, without spin–orbit coupling. The plasma frequency is Drude's, unscreened. All electrons are taken to have one mean free path λ, which isn't calculated. Correlations that make electrons heavier are left out.", "These are the figures of the magnetic order that is given, and can change much with that order.", "The remaining notes are on the crystal's structure and ground state.", "r²SCAN puts the magnetic metals Cr, Fe and Co too low in energy beside many of their compounds, so one that has been made can seem unstable, most of all where that element is among its competing phases.", "r²SCAN can give a metal moments that are too large, or that the real one lacks, and can choose the wrong order."], "structure": {"cell": {"a": 3.942, "c": 15.829}, "sites": [["Cr", "2a", 0, 0, 0], ["Pd", "2b", 0, 0, 0.5], ["Pd", "8g", 0, 0.5, 0.1198], ["Ag", "4e", 0, 0, 0.2503]], "relaxed_in": "r²SCAN", "starting_structure": "a calculated one from the Alexandria database"}, "values": {"plasma_frequency_eV": 3.81, "rms_fermi_velocity_1e5_m_per_s": 3.36, "resistivity_times_mean_free_path_1e-16_ohm_m2": 13.7, "lowest_plasma_frequency_eV": 3.17, "highest_plasma_frequency_eV": 4.1, "resistivity_times_mean_free_path_along_best_axis_1e-16_ohm_m2": 11.8, "resistivity_times_mean_free_path_along_worst_axis_1e-16_ohm_m2": 20.0}, "ground_state": {"method": "r²SCAN", "program": "dft", "energy_above_hull_meV_per_atom": 11, "magnetic_order": "antiferromagnetic"}, "notes_on_the_results": {"notes": ["The plasma frequency is 4.10 eV in the ab plane and 3.17 along c, with a root mean square of 3.81. On their own k-mesh, these sums have 0.76 states per eV and atom at the Fermi level.", "The resistivity times λ is 11.8 × 10⁻¹⁶ Ω m² in the ab plane and 20.0 along c, with a harmonic mean of 13.7."]}, "run_times": {"this_property": ["r²SCAN single point with band energies, 25 runs (16 atoms, 420 k-points, spin-polarised): from 42 s (bands at 62 k-points) to 2.2 min (bands at 279 k-points) on 16 vCPUs, summing to 31 min.", "BoltzTraP2, band interpolation and Boltzmann transport, 5 runs (16 atoms, 28 bands): from 9 s (62 irreducible k-points) to 49 s (2,508 irreducible k-points) on 4 vCPUs (Intel Xeon), summing to 99 s.", "Together these used 8.5 vCPU-hours."]}}